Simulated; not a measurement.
{"formula": "CuInCr4Se8", "space_group": "F-43m", "property": "piezoelectric response", "method": {"name": "r²SCAN+U (U = 1 eV on Cr), from the Berry phases and stresses of strained cells, the Born charges and the vibrations at Γ, at 0 K, with those charges from Berry phases, and with the electronic permittivity in HSE06, in its magnetic order", "program": "dft", "known_error": "In our tests of r²SCAN on three crystals like wurtzite, d₃₃ was 2 to 20% from the measured one, and a soft crystal's coefficients, or those whose electrons' and atoms' parts largely cancel, can be much further off; none of those tests was on a magnet or was in r²SCAN+U."}, "notes": ["Perturbation theory here doesn't take r²SCAN with spin, so the electronic permittivity, on which k² and g rest in part, is HSE06's. In our tests HSE06's electronic permittivity was 5% below the measured one in MnO, and 7 to 25% below PBEsol+U's in four oxides.", "The coefficients are the independent ones of one domain, in Voigt's notation, with x along a and y in the plane of a and b. e is for a held strain, and d for a free crystal.", "The remaining notes are on the crystal's structure and ground state.", "r²SCAN can choose the wrong magnetic order, or give one to a crystal that really has none."], "caution": "The crystal's structure or ground state is in some doubt; see the notes after the results.", "values": {"largest_longitudinal_e_C_per_m2": 0.1, "largest_longitudinal_d_pC_per_N": 1.2, "largest_shear_d_pC_per_N": 2.1, "size_of_hydrostatic_d_pC_per_N": 0.0, "largest_longitudinal_g_mV_m_per_N": 12.0, "largest_thickness_coupling_k2_percent": 0.1, "largest_shear_thickness_coupling_k2_percent": 0.2, "largest_clamped_film_e31f_C_per_m2": 0.09, "largest_harvesting_figure_GPa": 0.1, "e_C_per_m2": {"e14": 0.09}, "d_pC_per_N": {"d14": 2.1}, "elastic_constants_GPa": {"C11": 106, "C12": 57.7, "C44": 40.4}}, "structure": {"cell": {"a": 10.637}, "sites": [["Cu", "4a", 0, 0, 0], ["In", "4c", 0.25, 0.25, 0.25], ["Cr", "16e", 0.6295, 0.6295, 0.6295], ["Se", "16e", 0.3892, 0.3892, 0.3892], ["Se", "16e", 0.8667, 0.8667, 0.8667]], "relaxed_in": "r²SCAN", "starting_structure": "a calculated one from the Materials Project"}, "ground_state": {"method": "r²SCAN", "program": "dft", "energy_above_hull_meV_per_atom": 0, "magnetic_order": "ferromagnetic"}, "notes_on_the_results": {"notes": ["In r²SCAN the gap is under 0.3 eV, so the crystal was relaxed again in r²SCAN+U, with a U of 1 eV on Cr. These results are for that crystal, and the structure that is given is the one from which it began. The new cell is 0.8% larger, and its gap on the k-mesh is 0.30 eV.", "The longitudinal e is largest in size along [111], at +0.10 C/m². Of that, −0.06 comes from the electrons with the atoms held, and +0.16 from the atoms' shifts, to which the vibration at 227 cm⁻¹ (66% Se and 30% In, by kinetic energy) gives +0.10.", "A plate's most nearly longitudinal thickness vibration has a coupling k² of up to 0.1%, with the plate's normal along [111]. Along it, the static permittivity with the cell held is 11.6, and the stiffness against stretching is 128 GPa. A shear thickness vibration's k² is up to 0.2%, with the normal along [110]. Its motion is along (x, y, z) = (0.00, 0.00, 1.00), with an e of 0.09 C/m² in size and a stiffness at zero field of 40.4 GPa. The static permittivity along that normal is 11.6.", "In a film that its substrate holds in the plane, the transverse coefficient e₃₁,f, which is the charge on its faces for a stretch in the plane, is up to 0.09 C/m² in size, with the film's normal along (x, y, z) = (0.53, 0.53, 0.66). With that normal, e₃₁,f is −0.09 C/m² for a stretch along (x, y, z) = (0.71, −0.71, 0.00), against −0.08 for one across that. Of the −0.09, +0.06 comes from the electrons with the atoms held, and −0.15 from the atoms' shifts, to which the vibration at 227 cm⁻¹ (66% Se and 30% In, by kinetic energy) gives −0.08. The harvesting figure e₃₁,f²/ε is up to 0.1 GPa, with the normal along (x, y, z) = (0.53, 0.53, 0.66), where the film's relative permittivity is 11.6.", "In size, the largest longitudinal d is 1.2 pC/N, along [111]. The largest voltage coefficient g of a plate with electrodes on its faces, which is d over the free crystal's permittivity, both along its normal, is 12.0 mV m/N, along [111]. The largest shear coefficient of any cut is 2.1 pC/N in size, with the field along [001], and the shear in the plane normal to the field. The crystal isn't polar, so an equal pressure on all sides gives no polarisation.", "A comparison in PBEsol, with a U of 2.8 eV on Cr, on the crystal relaxed again, gave no result. In PBEsol+U the crystal has no gap, so it screens a steady field completely. That relaxation, and any run in PBEsol with phonons or Berry phases, count in this record's times, but not in its values.", "The remaining notes are on the crystal's structure and ground state.", "The gap depends on the magnetic order: on the k-points of the final runs in r²SCAN, an order with opposed spins at +7.5 meV per Cr has a gap about 0.6 eV wider than the given order's.", "Calculated moments can open a gap as narrow as this crystal's in one that is really a metal, as r²SCAN's do in TaSe₂, though a real gap may also be wider."]}, "run_times": {"this_property": ["r²SCAN+U single point, 14 runs (14 atoms, spin-polarised): from 10 s (16 k-points, light settings) to 35 s (3×3×3 k-mesh) on 4 vCPUs (AMD EPYC), summing to 5.2 min.", "r²SCAN+U search for the lowest filling of the orbitals, 2 runs (14 atoms, 2×2×2 k-mesh, spin-polarised, light settings): 14 to 15 s each on 4 vCPUs (AMD EPYC).", "r²SCAN+U relaxation (14 atoms, 4×4×4 k-mesh, spin-polarised, 4 steps): 17 s on 16 vCPUs (AMD EPYC).", "r²SCAN+U single point with band energies (14 atoms, 5×5×5 k-mesh, bands at 33 k-points, spin-polarised): 19 s on 16 vCPUs (AMD EPYC).", "r²SCAN+U single point with band energies, 2 runs (14 atoms, 5×5×5 k-mesh, bands at 2 k-points, spin-polarised): 29 s each on 4 vCPUs (AMD EPYC).", "r²SCAN+U finite-difference Γ-point phonons with their ground state (14 atoms, 5×5×5 k-mesh, spin-polarised): 4.6 min on 16 vCPUs (AMD EPYC).", "r²SCAN+U single point with Berry-phase polarisation, 12 runs (14 atoms, spin-polarised): from 54 s (5×5×5 k-mesh) to 3.0 min (6×6×6 k-mesh) on 16 vCPUs, summing to 25 min.", "HSE06 single point (14 atoms, 3×3×3 k-mesh, spin-polarised): 1.9 min on 16 vCPUs (AMD EPYC).", "HSE06 DFPT permittivity and Born charges with their ground state (14 atoms, 3×3×3 k-mesh, 6×6×6 k-mesh for the field's response in a reduced basis, 2×2×2 k-mesh for the exact exchange in that response, spin-polarised): 20 min on 32 vCPUs (AMD EPYC).", "PBEsol+U single point, 13 runs (14 atoms, spin-polarised): from 7 s (16 k-points, light settings) to 39 s (7×7×7 k-mesh) on 4 vCPUs (AMD EPYC), summing to 4.2 min.", "PBEsol+U search for the lowest filling of the orbitals, 2 runs (14 atoms, 2×2×2 k-mesh, spin-polarised, light settings): 9 to 10 s each on 4 vCPUs (AMD EPYC).", "PBEsol+U relaxation (14 atoms, 5×5×5 k-mesh, spin-polarised, 6 steps): 21 s on 16 vCPUs (AMD EPYC).", "PBEsol+U single point with band energies, 2 runs (14 atoms, 7×7×7 k-mesh, spin-polarised): 29 s (bands at 47 k-points) and 72 s (bands at 108 k-points) on 16 vCPUs.", "PBEsol+U single point with band energies, 2 runs (14 atoms, 7×7×7 k-mesh, spin-polarised): 35 s (bands at 2 k-points) and 51 s (bands at 9 k-points) on 4 vCPUs (AMD EPYC).", "Together these used 21 vCPU-hours."]}}